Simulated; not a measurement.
{"title": "Later ligand exchange, on amorphous SiO₂ with 4.1 OH per nm²: first Ru(EtCp)(dmpd) binds at O–H and loses dmpd as Hdmpd; and in this step the grafted group loses EtCp as EtCpH to another O–H", "sort": "later ligand exchange", "process": "Steps of this sort occur in a precursor's half-cycle of atomic layer deposition. These molecules and this surface are one of many combinations that were calculated for comparison, and need not be a working process.", "equation": "O–H* + O–Ru(EtCp)* → (O)₂Ru* + EtCpH", "notation": "A star marks what is bound to the surface. The atoms before a grafted atom count the surface's hydrogens that its ligands have taken, and it may be bonded to more. EtCp is ethylcyclopentadienyl and dmpd is 2,4-dimethylpentadienyl.", "surface": "amorphous SiO₂ with 4.1 OH per nm², carrying the product of O–H* + Ru(EtCp)(dmpd) → O–Ru(EtCp)* + Hdmpd. Its Ru atom is bonded to one O and one OH of the face's own", "molecules": ["Ru(EtCp)(dmpd), (2,4-dimethylpentadienyl)(ethylcyclopentadienyl)ruthenium (DER)", "EtCpH, 1-ethylcyclopentadiene"], "method": {"slab": "The slab was cut from a glass that the learned potential PET-MAD-S 1.6 quenched from the melt, and that r²SCAN+rVV10 relaxed to zero stress. Its lower part is held, and the cut bonds there are capped with H or OH. That potential chose which silanols to condense, and annealed the top, and r²SCAN+rVV10 then chose among several forms. This is one patch of 1.5 nm² of one glass, whose sites differ from each other and from other patches'. It has strained small rings, and hollows about 5 Å deep. The first exchange was kept to silanols with another Si's within 3.2 Å, so that a second is in reach. For this record DFT relaxed all but the 34 held atoms of the slab's 117 (RuSi₂₉C₇H₂₀O₆₀), in a periodic cell of 12.05 by 12.04 Å at 91° (1.45 nm²) that is 27.5 Å high.", "dft": "Plane-wave PAW DFT in our DFT code, with a cutoff of 540 eV (around which the plane waves fade out), the Γ point alone, Gaussian smearing of 0.01 eV and a dipole correction. Each gas is one molecule in a box, at the same cutoff. Structures were converged on r²SCAN+rVV10's own forces, to 0.03 eV/Å unless a doubt says otherwise, by our optimiser, in which a learned potential only chooses the next point. Each energy is then a single point with a search for lower electronic states, magnetic ones included. The values in HSE06-D3(BJ), rev-vdW-DF2, RPBE and ωB97M-V are such single points on r²SCAN+rVV10's structures, and not those methods' own minima or saddles. RPBE has no dispersion term, so can put a state that dispersion binds, as it does a large adsorbed molecule, far too high.", "search": "Paths were searched with the potential PET-MAD (PET-MAD-S 1.6, learned from r²SCAN without spin), with D3(BJ) added. From 8 choices of reacting atoms it relaxed 286 poses with the bonds half made, tried to climb from 35 of them to saddles, and drove the bonds from 20 other starts, and found 41 paths, repeats included. The choices were of these sorts: at an OH bonded to one Ru and one Si, with that group's own hydrogen; at an OH bonded to one Si, with that group's own hydrogen; at an OH bonded to one Ru and one Si, with the proton of a neighbour, an OH bonded to one Si. A second learned potential made 183 further searches for saddles. 10 of the lowest paths were then tried in DFT. The record gives one that runs downhill from the gas if there is one, and otherwise the lowest, preferring those without side reactions. Each saddle has a negative curvature in DFT, and was followed down on both sides. A lower path, or another reaction altogether, may exist.", "zero_point_terms": "They are harmonic, from the vibrations of 20 atoms at and around the reacting bonds, with all the others held. Each is for r²SCAN+rVV10's own states, and needn't suit a method whose value is between others.", "warnings": "The optimiser's points go through the program's interface for dynamics, which can warn of a trajectory's energy whenever the search jumps to an unrelated structure. A real change of electronic state at a given structure shows against its single point, and is then listed as a doubt."}, "known_errors": ["This sort of step missed our check against measurements. Against 4 measured apparent activation energies, of silanes with silica's OH and of water with Al–CH₃, with zero-point terms added, r²SCAN+rVV10 was off by 0.27 eV on average (31% of their mean size), and too low in 2. On the same structures the error was 0.26 eV (30%) in HSE06-D3(BJ), 0.28 eV (33%) in rev-vdW-DF2, 0.48 eV (56%) in RPBE. Of 5 differences over 0.3 eV between those cases, r²SCAN+rVV10 had the right sign in 3, and was off by 0.45 eV (55%) on average. One reference was measured in supercritical CO₂, and one is our slope through two measured rates. No barrier of a metal precursor, or on a nitride, was checked. As a rough test of energies, one molecule's ligand exchanges in r²SCAN+rVV10 released this share of a whole cycle's measured heat, which includes the film's condensation: 72% for Al₂O₃.", "In 97 random steps of this kind, searched with one potential, a second search with twice the tries found a path more than 0.1 eV lower, or one with no barrier, in 16, where barriers averaged 0.9 eV. Three slower ones hadn't ended, and neither search can find a mechanism that wasn't among its routes.", "On our structures, mostly of non-metals, VASP's single points repeated 133 of r²SCAN+rVV10's barriers to 0.008 eV on average (1% of their mean size), and 159 reaction energies to 0.012 eV (1%). A finer k-mesh moved such values by under 0.01 eV on average (under 1%), and by 0.17 eV at most.", "Energies are electronic ones, extrapolated to no smearing, with no zero-point, thermal or entropy terms and no spin–orbit coupling. They hold for this slab and coverage, and the slab's size wasn't varied for this case."], "doubts": ["Some of these results are doubtful; see the notes after them."], "reacting_bonds": {"site_and_mechanism": "at an OH bonded to one Si, with that group's own hydrogen", "bonds_to_form": ["H97–C102", "Ru101–O98"], "bonds_to_break": ["O98–H97"], "bonds_free_to_break_or_stay": ["Ru101–C102", "Ru101–C103", "Ru101–C106", "Ru101–C107", "Ru101–C108"]}, "outcome": "One saddle was found on the path. The path's largest rise is from the surface before the step to the products apart.", "values": [{"quantity": "barrier", "definition": "The energy of the saddle less that of the surface before the step. The path itself starts 0.29 eV above the latter, and no barrier between those two was calculated.", "eV": {"r²SCAN+rVV10": 0.89, "HSE06-D3(BJ)": 1.18, "rev-vdW-DF2": 0.83, "RPBE": 1.0, "ωB97M-V": 1.25}, "agreement": "The slab's 4 methods with dispersion span 0.42 eV, or 47% of r²SCAN+rVV10's value.", "zero_point_term_to_add_eV": {"r²SCAN+rVV10": -0.1}}, {"quantity": "reverse barrier", "definition": "The energy of the saddle less that of the path's end.", "eV": {"r²SCAN+rVV10": 0.26, "HSE06-D3(BJ)": 0.29, "rev-vdW-DF2": 0.22, "RPBE": 0.19, "ωB97M-V": 0.3}, "agreement": "The slab's 4 methods with dispersion span 0.08 eV, or 31% of r²SCAN+rVV10's value.", "zero_point_term_to_add_eV": {"r²SCAN+rVV10": -0.06}}, {"quantity": "largest rise", "definition": "Each method's own largest rise from one state to a later one, between the reactants and the products, among the states that it calculated. In r²SCAN+rVV10 it's from the surface before the step to the products apart.", "eV": {"r²SCAN+rVV10": 4.02, "HSE06-D3(BJ)": 4.06, "rev-vdW-DF2": 4.22, "RPBE": 3.12, "ωB97M-V": 3.93}, "agreement": "The slab's 4 methods with dispersion span 0.29 eV, or 7% of r²SCAN+rVV10's value.", "zero_point_term_to_add_eV": {"r²SCAN+rVV10": -0.07}}, {"quantity": "reaction energy", "definition": "The energy of the products apart less that of the surface before the step. It's negative where the step releases energy. The surface after was relaxed from this path's end, and may not be in its lowest form.", "eV": {"r²SCAN+rVV10": 4.02, "HSE06-D3(BJ)": 4.06, "rev-vdW-DF2": 4.22, "RPBE": 3.12, "ωB97M-V": 3.93}, "agreement": "The slab's 4 methods with dispersion agree on the sign, and span 0.29 eV, or 7% of r²SCAN+rVV10's value. RPBE, without dispersion, has the same sign as r²SCAN+rVV10.", "zero_point_term_to_add_eV": {"r²SCAN+rVV10": -0.07}}, {"quantity": "reaction energy to the lowest product found", "definition": "The same equation's energy, to the lowest product of a separate search over sites and conformers, which a learned potential proposed and DFT relaxed. No path to that product was calculated. This case's series take this value. Its route or site, before it relaxed: at an OH bonded to one Si, with that group's own hydrogen. In it O90 is bonded to Si69 and Ru101; Ru101 is bonded to O90 and O96. Its total moment in r²SCAN+rVV10 is 4.0 μB, unlike that of the surface after the step. It's the lower of the two in r²SCAN+rVV10, but in rev-vdW-DF2, RPBE and ωB97M-V the product of the plain reaction energy lies lower.", "eV": {"r²SCAN+rVV10": 3.94, "HSE06-D3(BJ)": 3.96, "rev-vdW-DF2": 4.4, "RPBE": 3.2, "ωB97M-V": 4.0}, "agreement": "The slab's 4 methods with dispersion agree on the sign, and span 0.46 eV, or 12% of r²SCAN+rVV10's value. RPBE, without dispersion, has the same sign as r²SCAN+rVV10."}, {"quantity": "reaction energy before anything leaves", "definition": "The energy of the path's end less that of the surface before the step.", "eV": {"r²SCAN+rVV10": 0.63, "HSE06-D3(BJ)": 0.89, "rev-vdW-DF2": 0.61, "RPBE": 0.81, "ωB97M-V": 0.96}, "agreement": "The slab's 4 methods with dispersion agree on the sign, and span 0.35 eV, or 56% of r²SCAN+rVV10's value. RPBE, without dispersion, has the same sign as r²SCAN+rVV10.", "zero_point_term_to_add_eV": {"r²SCAN+rVV10": -0.04}}, {"quantity": "desorption energy of what leaves", "definition": "The energy of the products apart less that of the path's end. It includes the surface's relaxation afterwards, and no barrier to it was searched for.", "eV": {"r²SCAN+rVV10": 3.39, "HSE06-D3(BJ)": 3.17, "rev-vdW-DF2": 3.61, "RPBE": 2.31, "ωB97M-V": 2.98}, "agreement": "The slab's 4 methods with dispersion agree on the sign, and span 0.63 eV, or 19% of r²SCAN+rVV10's value. RPBE, without dispersion, has the same sign as r²SCAN+rVV10.", "zero_point_term_to_add_eV": {"r²SCAN+rVV10": -0.03}}], "rate_constants": {"about": "log₁₀ of rates in s⁻¹ over one saddle at one site, by harmonic transition-state theory. Each takes its method's energies, and r²SCAN+rVV10's quantum vibrations of the atoms that the zero-point terms cover, with those under 50 cm⁻¹ raised to that. The spread is that of the methods with dispersion. It isn't the whole error, since tunnelling, other paths, anharmonic motion and the other atoms' entropy are left out. None is given where a barrier is too low for the theory, or from a molecule that the method binds by under 3kT. They haven't been checked against measurements, and aren't rates of growth or etching.", "tables": [{"of": "From the surface before the step over the saddle. The products lie above this saddle, so the whole step can be far slower.", "rates": [{"celsius": 100, "log10_per_second": {"r²SCAN+rVV10": 1.9, "HSE06-D3(BJ)": -2.1, "rev-vdW-DF2": 2.7, "RPBE": 0.4, "ωB97M-V": -3.1}, "spread_in_decades": 5.8}, {"celsius": 200, "log10_per_second": {"r²SCAN+rVV10": 4.2, "HSE06-D3(BJ)": 1.0, "rev-vdW-DF2": 4.8, "RPBE": 3.0, "ωB97M-V": 0.3}, "spread_in_decades": 4.5}, {"celsius": 300, "log10_per_second": {"r²SCAN+rVV10": 5.7, "HSE06-D3(BJ)": 3.1, "rev-vdW-DF2": 6.2, "RPBE": 4.7, "ωB97M-V": 2.5}, "spread_in_decades": 3.7}, {"celsius": 400, "log10_per_second": {"r²SCAN+rVV10": 6.8, "HSE06-D3(BJ)": 4.5, "rev-vdW-DF2": 7.2, "RPBE": 5.9, "ωB97M-V": 4.0}, "spread_in_decades": 3.2}]}, {"of": "Backwards from the path's end over the saddle. The molecule can desorb instead, so this doesn't rank gases by how readily they react.", "rates": [{"celsius": 100, "log10_per_second": {"r²SCAN+rVV10": 10.3, "HSE06-D3(BJ)": 9.8, "rev-vdW-DF2": 10.8, "RPBE": 11.2, "ωB97M-V": 9.7}, "spread_in_decades": 1.1}, {"celsius": 200, "log10_per_second": {"r²SCAN+rVV10": 10.9, "HSE06-D3(BJ)": 10.6, "rev-vdW-DF2": 11.4, "RPBE": 11.7, "ωB97M-V": 10.5}, "spread_in_decades": 0.9}, {"celsius": 300, "log10_per_second": {"r²SCAN+rVV10": 11.3, "HSE06-D3(BJ)": 11.1, "rev-vdW-DF2": 11.7, "RPBE": 12.0, "ωB97M-V": 11.0}, "spread_in_decades": 0.7}, {"celsius": 400, "log10_per_second": {"r²SCAN+rVV10": 11.6, "HSE06-D3(BJ)": 11.4, "rev-vdW-DF2": 12.0, "RPBE": 12.2, "ωB97M-V": 11.3}, "spread_in_decades": 0.7}]}]}, "states": {"about": "All of these are r²SCAN+rVV10's, unless a key names another method. An atom's number is its place in the cell, and a bonded neighbour is any atom within about 1.3 times the sum of the covalent radii, which at a saddle can be a mere contact. Energies count from the surface before the step, with any arriving gas far away. An imaginary wavenumber is from DFT's curvature along a direction that the optimiser's model gave, so its size is a lower limit. Atoms' moments are Hirshfeld's. A slab's gap and edges are those of the whole thin slab at its k-points, surface states and underside included, so they aren't the material's own. Where a molecule has no bound empty level, its LUMO is a state of its box. The dipole is the whole cell's, and is positive where its positive end is on top.", "in_order": [{"state": "the surface before the step", "is": "a minimum", "energy_eV": 0.0, "lengths_Å": {"H97–C102": 3.74, "Ru101–O98": 3.97, "O98–H97": 1.01, "Ru101–C102": 2.09, "Ru101–C103": 2.1, "Ru101–C106": 2.09, "Ru101–C107": 2.13, "Ru101–C108": 2.1}, "bonded_neighbours_Å": {"H97": "O98 1.01", "O98": "H97 1.01, Si74 1.58", "Ru101": "C106 2.09, C102 2.09, C108 2.10, C103 2.10, C107 2.13, O96 2.10, O94 2.17", "C102": "H109 1.08, C103 1.43, C108 1.44, Ru101 2.09", "C103": "C102 1.43, C106 1.45, C104 1.49, Ru101 2.10", "C106": "H115 1.08, C107 1.43, C103 1.45, Ru101 2.09", "C107": "H116 1.08, C108 1.43, C106 1.43, Ru101 2.13", "C108": "H117 1.08, C107 1.43, C102 1.44, Ru101 2.10"}, "bader_charges_e": {"H97": 0.68, "O98": -1.53, "Ru101": 0.81, "C102": -0.1, "C103": -0.07, "C106": -0.11, "C107": -0.1, "C108": -0.09}, "gap_eV": {"r²SCAN+rVV10": 2.57, "HSE06-D3(BJ)": 3.91}, "band_edges_from_the_vacuum_eV": {"r²SCAN+rVV10": {"highest_filled": -4.82, "lowest_empty": -2.25}, "HSE06-D3(BJ)": {"highest_filled": -5.59, "lowest_empty": -1.69}}, "dipole_e_Å": -0.34}, {"state": "the path's start", "is": "a minimum", "energy_eV": 0.29, "lengths_Å": {"H97–C102": 3.22, "Ru101–O98": 2.21, "O98–H97": 0.96, "Ru101–C102": 2.14, "Ru101–C103": 2.11, "Ru101–C106": 2.09, "Ru101–C107": 2.1, "Ru101–C108": 2.1}, "other_bonds_since_the_reactants": "O94–Ru101 parted"}, {"state": "the saddle", "is": "a saddle", "energy_eV": 0.89, "lengths_Å": {"H97–C102": 2.09, "Ru101–O98": 2.12, "O98–H97": 1.44, "Ru101–C102": 2.18, "Ru101–C103": 2.14, "Ru101–C106": 2.11, "Ru101–C107": 2.13, "Ru101–C108": 2.13}, "angles_deg": {"O98–H97–C102": 159, "Ru101–C102–H97": 44, "H97–O98–Ru101": 49, "C102–Ru101–O98": 108, "C103–Ru101–O98": 116, "C106–Ru101–O98": 150, "C107–Ru101–O98": 167, "C108–Ru101–O98": 128}, "imaginary_wavenumber_per_cm": 764, "bonded_neighbours_Å": {"H97": "Ru101 1.59", "O98": "Si74 1.60, Ru101 2.12", "Ru101": "H97 1.59, O96 1.97, O98 2.12, C106 2.11, C108 2.13, C107 2.13, C103 2.14, C102 2.18", "C102": "H109 1.08, C108 1.43, C103 1.43, Ru101 2.18", "C103": "C102 1.43, C106 1.44, C104 1.49, Ru101 2.14", "C106": "H115 1.08, C107 1.42, C103 1.44, Ru101 2.11", "C107": "H116 1.08, C106 1.42, C108 1.44, Ru101 2.13", "C108": "H117 1.08, C102 1.43, C107 1.44, Ru101 2.13"}, "bader_charges_e": {"H97": 0.22, "O98": -1.38, "Ru101": 0.94, "C102": -0.1, "C103": -0.07, "C106": -0.09, "C107": -0.09, "C108": -0.09}, "gap_eV": {"r²SCAN+rVV10": 2.68, "HSE06-D3(BJ)": 4.02}, "dipole_e_Å": 0.05, "other_bonds_since_the_reactants": "H97–Ru101 formed, and O94–Ru101 parted"}, {"state": "the path's end", "is": "a minimum", "energy_eV": 0.63, "lengths_Å": {"H97–C102": 1.3, "Ru101–O98": 1.99, "O98–H97": 2.33, "Ru101–C102": 2.14, "Ru101–C103": 2.12, "Ru101–C106": 2.14, "Ru101–C107": 2.18, "Ru101–C108": 2.12}, "bonded_neighbours_Å": {"H97": "C102 1.30, Ru101 1.72", "O98": "Si74 1.58, Ru101 1.99", "Ru101": "H97 1.72, O96 1.97, O98 1.99, C108 2.12, C103 2.12, C106 2.14, C102 2.14, C107 2.18", "C102": "H109 1.09, H97 1.30, C108 1.47, C103 1.47, Ru101 2.14", "C103": "C106 1.43, C102 1.47, C104 1.49, Ru101 2.12", "C106": "H115 1.08, C107 1.42, C103 1.43, Ru101 2.14", "C107": "H116 1.08, C106 1.42, C108 1.42, Ru101 2.18", "C108": "H117 1.08, C107 1.42, C102 1.47, Ru101 2.12"}, "bader_charges_e": {"H97": 0.02, "O98": -1.45, "Ru101": 1.09, "C102": -0.08, "C103": -0.07, "C106": -0.07, "C107": -0.06, "C108": -0.1}, "gap_eV": {"r²SCAN+rVV10": 2.44, "HSE06-D3(BJ)": 3.78}, "dipole_e_Å": 0.21, "other_bonds_since_the_reactants": "H97–Ru101 formed, and O94–Ru101 parted"}, {"state": "the surface after the step", "is": "a minimum", "lengths_Å": {"Ru101–O98": 1.89}, "bonded_neighbours_Å": {"O98": "Si74 1.61, Ru101 1.89", "Ru101": "O98 1.89, O96 1.95, O94 2.18"}, "bader_charges_e": {"O98": -1.36, "Ru101": 1.05}, "moments_muB": {"cell": 2.0, "Ru101": 1.75, "O98": 0.12}, "gap_eV": {"r²SCAN+rVV10": 1.36, "HSE06-D3(BJ)": 2.88}, "band_edges_from_the_vacuum_eV": {"r²SCAN+rVV10": {"highest_filled": -5.28, "lowest_empty": -3.92}, "HSE06-D3(BJ)": {"highest_filled": -6.13, "lowest_empty": -3.25}}, "dipole_e_Å": -0.39}, {"state": "the leaving gas", "is": "a molecule of C₇H₁₀", "lengths_Å": {"H97–C102": 1.1}, "bonded_neighbours_Å": {"H97": "C102 1.10", "C102": "H97 1.10, H109 1.10, C108 1.50, C103 1.50", "C103": "C106 1.35, C104 1.49, C102 1.50", "C106": "H115 1.08, C103 1.35, C107 1.46", "C107": "H116 1.08, C108 1.35, C106 1.46", "C108": "H117 1.08, C107 1.35, C102 1.50"}, "bader_charges_e": {"H97": 0.02, "C102": 0.01, "C103": -0.04, "C106": -0.05, "C107": -0.04, "C108": -0.05}, "homo_lumo_gap_eV": {"r²SCAN+rVV10": 3.97, "HSE06-D3(BJ)": 4.78}}]}, "structures": {"about": "Positions in Å of the reacting groups and the atoms that hold them, with the vacuum along +z. The slab is periodic in its plane, so two bonded atoms may be printed a cell apart. The minima and saddles are r²SCAN+rVV10's.", "the path's start": "Si74 7.48 1.77 14.83; O96 8.18 5.13 15.63; H97 7.29 2.09 17.00; O98 7.53 2.63 16.23; Ru101 6.45 4.53 16.51; C102 4.72 3.93 17.63; C103 4.37 4.27 16.28; C104 3.64 3.38 15.32; C105 2.14 3.37 15.61; C106 4.74 5.65 16.07; C107 5.34 6.15 17.26; C108 5.35 5.07 18.22; H109 4.58 2.97 18.09; H110 3.82 3.74 14.30; H111 4.04 2.37 15.38; H112 1.71 4.37 15.57; H113 1.95 2.98 16.62; H114 1.61 2.74 14.89; H115 4.62 6.20 15.15; H116 5.75 7.14 17.40; H117 5.78 5.11 19.21", "the saddle": "Si74 7.50 1.81 14.87; O96 8.16 5.20 15.66; H97 6.49 2.89 16.94; O98 7.71 2.66 16.21; Ru101 6.57 4.42 16.53; C102 4.76 3.88 17.61; C103 4.46 4.25 16.26; C104 3.72 3.43 15.27; C105 2.22 3.41 15.60; C106 4.89 5.63 16.10; C107 5.48 6.07 17.32; C108 5.43 4.96 18.24; H109 4.55 2.92 18.05; H110 3.87 3.83 14.26; H111 4.11 2.41 15.27; H112 1.80 4.41 15.60; H113 2.05 2.97 16.59; H114 1.67 2.81 14.88; H115 4.82 6.20 15.19; H116 5.94 7.02 17.49; H117 5.84 4.96 19.24", "the path's end": "Si74 7.50 1.84 14.87; O96 8.17 5.24 15.70; H97 5.85 3.08 17.44; O98 7.76 2.74 16.14; Ru101 6.65 4.34 16.58; C102 4.83 3.87 17.59; C103 4.57 4.24 16.19; C104 3.83 3.40 15.21; C105 2.34 3.37 15.56; C106 5.02 5.59 16.01; C107 5.54 6.09 17.23; C108 5.48 5.05 18.19; H109 4.25 3.13 18.14; H110 3.98 3.79 14.21; H111 4.23 2.38 15.23; H112 1.90 4.37 15.56; H113 2.17 2.94 16.55; H114 1.79 2.76 14.84; H115 5.01 6.12 15.07; H116 6.01 7.05 17.36; H117 5.85 5.10 19.20"}, "notes_on_the_results": {"doubts": ["The total spin changes between the path's end and the products apart. The crossing between the spin states wasn't calculated, and may lie higher or slow the step.", "The step draws O94 and O98, which are to hold Ru101, from 4.9 to 4.0 Å apart. Its energies include any strain of that, and may be far lower at a closer pair."]}, "run_times": ["search for the lowest product with the learned potential PET-MAD and D3(BJ), 2 runs (117 to 136 atoms): 364 to 549 s each on 16 vCPUs (Intel Xeon).", "first guesses at the step's saddles with the learned potential PET-MAD and D3(BJ), 3 runs (117 to 136 atoms): 412 to 984 s each on 16 vCPUs (AMD EPYC).", "relaxations with a learned potential, and not DFT, 2 runs (100 to 117 atoms): 13 to 78 s each on one shared H100.", "checks of the proposed structures with the learned potential PET-MAD and D3(BJ), 3 runs (117 to 136 atoms): 68 to 320 s each on 8 vCPUs (AMD EPYC, Intel Xeon).", "r²SCAN+rVV10 relaxation in our DFT code, with the learned potential PET-MAD choosing the steps, 16 runs (100 to 117 atoms): 56 to 1,024 s each on 16 vCPUs (AMD EPYC, AMD EPYC 9755, Intel Xeon).", "r²SCAN+rVV10 single point in our DFT code, with a search for lower electronic states, 17 runs (100 to 117 atoms): 40 to 788 s each on 16 vCPUs (AMD EPYC, AMD EPYC 9755, Intel Xeon).", "r²SCAN+rVV10 relaxation of a molecule in our DFT code, with the learned potential PET-MAD choosing the steps (35 atoms): 99 s on 16 vCPUs (Intel Xeon).", "r²SCAN+rVV10 single point of a molecule in our DFT code, with a search for lower electronic states (35 atoms): 72 s on 16 vCPUs (AMD EPYC).", "search for the step's paths with the learned potential PET-MAD and D3(BJ) (117 atoms): 8,468 s on 16 vCPUs (AMD EPYC).", "searches for saddles and their ends with a learned potential, and not DFT, 3 runs (117 atoms): 28 to 614 s each on one shared H100.", "turning groups about their bonds, with no energies: 3 s on 4 vCPUs (AMD EPYC).", "r²SCAN+rVV10 search for saddles and their ends in our DFT code, with the learned potential PET-MAD choosing the steps (117 atoms): 4,520 s on 16 vCPUs (Intel Xeon).", "r²SCAN+rVV10 relaxation of a molecule in our DFT code, with the learned potential PET-MAD choosing the steps, 2 runs (17 atoms): 51 to 54 s each on 8 vCPUs (AMD EPYC 9755).", "r²SCAN+rVV10 single point of a molecule in our DFT code, with a search for lower electronic states, 2 runs (17 atoms): 88 to 96 s each on 8 vCPUs (AMD EPYC 9755).", "rev-vdW-DF2 single point in our DFT code, with a search for lower electronic states, 2 runs (100 to 117 atoms): 84 to 259 s each on 16 vCPUs (Intel Xeon).", "RPBE single point in our DFT code, with a search for lower electronic states, 2 runs (100 to 117 atoms): 33 to 61 s each on 16 vCPUs (AMD EPYC).", "HSE06-D3(BJ) single point in our DFT code, with a search for lower electronic states, 2 runs (100 to 117 atoms): 440 to 805 s each on 16 vCPUs (AMD EPYC, Intel Xeon).", "ωB97M-V single point in our DFT code, with a search for lower electronic states, 2 runs (100 to 117 atoms): 2,121 to 2,717 s each on 16 vCPUs (AMD EPYC, Intel Xeon).", "rev-vdW-DF2 single point of a molecule in our DFT code, with a search for lower electronic states (17 atoms): 37 s on 8 vCPUs (AMD EPYC 9755).", "RPBE single point of a molecule in our DFT code, with a search for lower electronic states (17 atoms): 18 s on 8 vCPUs (AMD EPYC 9755).", "HSE06-D3(BJ) single point of a molecule in our DFT code, with a search for lower electronic states (17 atoms): 58 s on 8 vCPUs (AMD EPYC 9755).", "ωB97M-V single point of a molecule in our DFT code, with a search for lower electronic states (17 atoms): 230 s on 8 vCPUs (AMD EPYC 9755).", "rev-vdW-DF2 single points on 3 structures in our DFT code, with a search for lower electronic states (117 atoms): 346 s on 16 vCPUs (Intel Xeon Platinum 8488C).", "RPBE single points on 3 structures in our DFT code, with a search for lower electronic states (117 atoms): 113 s on 16 vCPUs (AMD EPYC).", "HSE06-D3(BJ) single points on 3 structures in our DFT code, with a search for lower electronic states (117 atoms): 3,268 s on 16 vCPUs (Intel Xeon).", "ωB97M-V single points on 3 structures in our DFT code, with a search for lower electronic states (117 atoms): 7,113 s on 16 vCPUs (Intel Xeon).", "r²SCAN+rVV10 force constants by finite differences in our DFT code, 4 runs (100 to 117 atoms): 498 to 2,680 s each on 16 vCPUs (AMD EPYC, Intel Xeon).", "r²SCAN+rVV10 force constants by finite differences in our DFT code (17 atoms): 832 s on 8 vCPUs (AMD EPYC 9755)."]}